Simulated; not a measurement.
{"formula": "Be4WO7", "space_group": "F-43m", "property": "relaxed structure and formation energy", "method": {"name": "r²SCAN", "program": "dft", "known_error": "On oxides and halides in our tests, it missed measured formation enthalpies by 0.07 eV per atom and volumes by 1% on average. Its competing phases and elements may have used any of our builds. Put on one zero, their energies agreed within 0.13 meV per atom in nine of ten, but about one magnetic run in fifty ended in another state."}, "notes": ["A learned potential took the relaxation's first steps, and DFT finished it. No distortion of lower symmetry was looked for, except any that an order of spins or orbitals brings, so the crystal may be unstable against one.", "The values with spin–orbit coupling rest on a further run, with no atom moved. All the others leave it out.", "The hull is built from a list of measured and predicted phases of these elements, in the same method. Most of those were relaxed by a learned potential and then loosely by DFT, which in a few left the potential's cell as it was.", "In our tests the cohesive energies of 22 transition metals missed by 0.4 eV per atom on average, and a compound carries its elements' errors in proportion.", "A label such as O1 counts that element's sites, in the structure's order.", "The formation energy is relative to hcp Be, bcc W and O₂ molecules.", "Our list of phases has no other structure of this formula, so none was compared.", "In a wide-gap oxide of Ti, V, Nb, Ta, Mo or W, the gap in r²SCAN is typically 0 to 15% below the measured edge of absorption, by our tests."], "structure": {"cell": {"a": 7.59}, "sites": [["Be", "16e", 0.3744, 0.3744, 0.3744], ["W", "4a", 0, 0, 0], ["O", "4c", 0.25, 0.25, 0.25], ["O", "24f", 0.2527, 0, 0]], "relaxed_in": "r²SCAN", "before_relaxation": {"source": "a calculated one, made by putting other elements into a structure from the Materials Project or the Crystallography Open Database and relaxing it with the learned potential PET-OMat", "space_group": "F-43m", "cell": {"a": 7.682}, "sites": [["Be", "16e", 0.3746, 0.3746, 0.3746], ["W", "4a", 0, 0, 0], ["O", "4c", 0.25, 0.25, 0.25], ["O", "24f", 0.2536, 0, 0]]}}, "values": {"formation_energy_eV_per_atom": -2.72, "energy_above_hull_meV_per_atom": 36, "cohesive_energy_eV_per_atom": 6.31, "band_gap_eV": 3.01, "gap_is_direct": false, "least_direct_gap_eV": 3.1, "density_g_per_cm3": 5.04, "volume_Å3_per_atom": 9.11, "magnetic_order": "none", "formation_energy_with_spin_orbit_eV_per_atom": -2.716, "band_gap_with_spin_orbit_eV": 2.95, "least_direct_gap_with_spin_orbit_eV": 2.95, "dimensions_of_bonding": 3, "is_polar": false, "nearest_neighbours_Å": {"Be–O": 1.63, "W–O": 1.92}, "neighbours": {"Be": "4 O (3 at 1.63 and 1 at 1.64 Å) [BeO₄ tetrahedron]", "W": "6 O at 1.92 Å [WO₆ octahedron]", "O1": "4 Be at 1.64 Å", "O2": "2 Be at 1.63 Å (111° apart) and 1 W at 1.92 Å"}, "shortest_distances_of_other_pairs_Å": {"Be–Be": 2.67, "Be–W": 3.15}, "lowest_mixture_of_other_formulas": [{"formula": "BeO", "space_group": "P6_3mc", "share_of_atoms": 0.667, "formation_energy_eV_per_atom": -2.978, "structure_is_from": "the Materials Project"}, {"formula": "WO3", "space_group": "Pbcn", "share_of_atoms": 0.333, "formation_energy_eV_per_atom": -2.313, "structure_is_from": "the Materials Project"}], "energy_above_that_mixture_meV_per_atom": 36}, "notes_on_the_results": {"notes": ["Through its 4 O, Be shares corners with 6 Be (Be–O–Be 109 to 111°) and 3 W. Through its 6 O, W shares corners with 12 Be.", "No moments survive from a start with parallel spins.", "The band gap is indirect, from Γ to X. The least direct gap lies at X."]}, "run_times": {"relaxation_and_ground_state": ["The learned potential PET-MAD, first guess at the structure, which DFT may not use (12 atoms): 22 s on 4 vCPUs (Intel Xeon).", "r²SCAN single point, 3 runs (12 atoms): from 6 s (7×7×7 k-mesh) to 8 s (5×5×5 k-mesh, spin-polarised) on 4 vCPUs (Intel Xeon), summing to 20 s.", "r²SCAN relaxation (12 atoms, 5×5×5 k-mesh, 5 steps): 8 s on 4 vCPUs (Intel Xeon).", "r²SCAN single point with band energies, 2 runs (12 atoms, 5×5×5 k-mesh): 7 s (bands at 10 k-points) and 9 s (bands at 30 k-points) on 4 vCPUs (Intel Xeon).", "r²SCAN+SOC single point with band energies (12 atoms, 4×4×4 k-mesh, bands at 6 k-points): 24 s on 4 vCPUs (Intel Xeon).", "Together these used 6.0 vCPU-minutes."]}}